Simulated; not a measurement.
{"material": "amorphous SiO₂/largely crystalline HfO₂ with an oxide layer of Ho", "family": "dipole layers between amorphous silica and largely crystalline hafnia", "design": {"dopant": "Ho", "codopant": null, "share": 50}, "added_cations_1e14_per_cm2": {"Ho": 7.26}, "method": "Learned potentials made this structure. NEP89 quenched the two films, and PET-MAD relaxed them, and then, with every mass set to 25 u, melted the middle of the stack at 5000 K, held it at 3200 K for 4.5 ps, cooled it to 1400 K in 9 ps and then to 100 K, and relaxed it. r²SCAN in our DFT code at 500 eV (PAW, Γ point, dipole correction) then relaxed it for up to 12 steps, towards 0.12 eV/Å. Atoms tagged 0 stayed where the potentials put them, and those tagged 2 moved as one body. The undoped stacks' and crystalline oxides' values were calculated beforehand in our DFT code, with the same PAW files. A threshold shift is the vacuum step of a blank, which is the same stack with a layer of HfO₂, less this stack's. The learned potential is poor for open 4f shells, so it melted Y in place of Ho, and only the DFT relaxation tells the two apart. There Ho is trivalent, with its 4f electrons held in the core, so their levels are left out of the gap.", "check_against_measurements": "This method missed its check: for six elements, differences between mean shifts were 0.32 V off, where 0.25 was allowed and predicting no change gives 0.44. That supports a large change's direction, and not its size. The other quantities are unchecked. No measured shift was compared for Ho.", "limits": "There is no silicon channel, gate metal or fixed charge, and the layer was put at the interface by hand. The potentials have no explicit long-range electrostatics. PET-MAD's energies favour large dipoles more than r²SCAN's do, so it probably exaggerates differences between layers. The slab's free faces can set its gap. The melt's height is fixed by an assumed volume for each oxide, which the added thickness mostly repeats.", "note": "This is one small glass. Its step scatters from glass to glass by 0.6 to 1.2 V, depending on the layer, so only the mean of many is a prediction. A state's shares are as our DFT code divides it among the atoms, and another division would give other shares.", "caution": "Some of these results are doubtful; see the notes after them.", "zero_of_the_shifts": "The blank only adds HfO₂ to HfO₂, which should shift nothing, yet its vacuum step lies 0.26 ± 0.05 V from that of the stack with no layer, for an unknown cause. So the zero of these shifts is unsure by about that much, and those from the blank were mostly more negative than the measured ones.", "threshold_shift_of_all_cells_V": {"mean": -0.288, "standard_error": 0.065, "cells": 128, "mean_from_the_stack_with_no_layer": -0.023}, "r2SCAN": {"vacuum_step_hafnia_less_silica_eV": -0.241, "slab_gap_eV": 3.549, "highest_filled_state_shares": {"O": 0.96, "Si": 0.0, "Hf": 0.04, "Ho": 0.0}, "lowest_empty_state_shares": {"O": 0.65, "Si": 0.07, "Hf": 0.07, "Ho": 0.21}, "threshold_shift_V": -0.786, "largest_force_left_eV_per_angstrom": 0.09, "dopants": {"Ho": {"effective_coordination_number": 4.65, "oxygen_bond_angstrom": 2.206, "share_of_its_oxygens_on_Si": 0.52, "share_of_its_oxygens_on_Hf": 0.52}}, "Si_O_Si_bridges": 41, "oxygens_on_one_Si": 14, "O_O_bonds": 0}, "structure_from_the_learned_potentials": {"cell_angstrom": [10.5, 10.5, 29.0], "elements": "O Si O Si O O O O O O Si O Si O O O O Si O Si O O O Si O O Si O O O O Si Si Si O O Si O Si O O O O O O O Si Si Si O Si O Si Si O Si O O O O Si O Si Si O O O O O O Si O O Hf O O O O O O O Hf O O Hf O O Hf Hf Hf Hf O O O O O Hf O O O O O Hf O Hf Hf Hf O Hf O Hf Hf O O O Hf O Hf Hf O O O O Hf O O O O O O Hf O O Hf O O Hf O O Hf Hf O O O O Ho Ho Ho Ho Ho O O O Ho O O O O O O Ho Ho O O", "tags": "10001100010110110101101110011001111100011100111000100111100001000000010011211212221112221112221121211221212112211211211221221222211222112112221111111111111111111111", "positions_angstrom": [[1.417, 1.758, 14.41], [8.499, 0.38, 6.307], [6.005, 5.307, 7.899], [9.253, 5.872, 6.842], [6.699, 9.947, 11.652], [7.094, 3.691, 9.689], [2.183, 1.842, 8.087], [8.112, 10.235, 7.75], [0.698, 2.908, 6.167], [6.192, 9.054, 9.265], [9.8, 2.844, 7.014], [0.3, 5.697, 9.702], [0.997, 1.878, 9.175], [5.594, 0.103, 7.28], [2.746, 10.474, 13.032], [8.957, 0.022, 10.552], [1.512, 9.627, 7.756], [5.94, 8.659, 10.806], [10.091, 1.973, 8.35], [9.75, 6.989, 9.66], [4.473, 3.962, 9.737], [7.318, 10.379, 5.295], [6.724, 1.039, 9.579], [3.016, 4.789, 16.269], [4.449, 8.859, 11.469], [7.854, 5.862, 6.009], [1.434, 7.113, 5.992], [4.007, 0.934, 14.985], [2.85, 8.119, 9.676], [1.994, 0.681, 5.727], [9.397, 4.352, 7.38], [1.562, 9.398, 13.056], [10.432, 9.907, 10.633], [2.894, 1.428, 13.868], [0.199, 9.963, 12.298], [1.982, 8.14, 12.097], [5.011, 2.874, 6.092], [5.503, 6.865, 5.791], [4.252, 7.87, 5.799], [8.978, 6.817, 11.054], [3.507, 6.236, 11.657], [0.964, 0.544, 10.094], [9.069, 6.907, 8.105], [4.816, 9.271, 5.083], [10.484, 8.492, 9.857], [7.062, 4.443, 12.286], [7.73, 3.569, 11.16], [2.5, 8.381, 8.148], [2.096, 2.129, 6.483], [8.59, 2.023, 6.284], [3.286, 7.733, 11.174], [5.71, 4.23, 5.51], [5.738, 3.947, 8.775], [0.28, 4.458, 10.748], [9.354, 3.782, 11.051], [7.539, 0.649, 10.903], [3.542, 2.48, 12.846], [1.685, 7.072, 7.612], [0.053, 6.23, 5.874], [9.991, 10.393, 6.0], [1.025, 9.971, 6.226], [7.731, 1.984, 11.781], [6.66, 10.376, 8.462], [6.28, 5.552, 6.298], [3.852, 8.416, 7.266], [5.303, 1.534, 5.21], [3.381, 3.003, 6.058], [5.571, 2.79, 7.636], [1.128, 8.597, 5.397], [1.25, 3.223, 10.127], [5.718, 0.02, 5.657], [2.946, 6.941, 5.307], [2.675, 3.144, 19.595], [7.723, 0.265, 16.424], [6.374, 9.231, 22.097], [7.758, 6.011, 15.012], [1.275, 0.099, 20.215], [6.372, 3.984, 22.098], [1.102, 4.81, 12.096], [8.124, 3.658, 23.909], [8.124, 8.91, 23.91], [4.622, 5.099, 22.392], [6.362, 8.057, 13.772], [8.299, 5.166, 20.212], [8.741, 3.658, 18.962], [9.873, 9.232, 22.093], [1.13, 1.216, 23.857], [8.123, 10.347, 22.383], [1.511, 4.335, 18.685], [5.824, 3.382, 17.718], [9.181, 4.956, 15.954], [9.876, 1.258, 21.902], [4.624, 1.216, 23.856], [2.87, 3.985, 22.099], [5.692, 6.959, 17.219], [0.931, 5.456, 20.203], [4.624, 10.346, 22.384], [7.179, 2.523, 19.291], [1.121, 3.656, 23.917], [5.675, 4.905, 19.116], [0.131, 8.198, 18.477], [6.373, 6.508, 21.907], [2.872, 7.762, 23.488], [4.806, 7.603, 19.797], [2.872, 2.509, 23.484], [6.74, 7.687, 15.693], [9.873, 2.512, 23.485], [10.484, 6.367, 15.268], [2.883, 1.184, 19.659], [1.119, 8.909, 23.911], [1.123, 5.097, 22.391], [6.477, 6.568, 19.797], [8.316, 8.668, 16.326], [2.876, 1.262, 21.896], [0.06, 2.912, 18.611], [9.848, 6.69, 19.597], [4.619, 3.656, 23.912], [4.006, 7.417, 18.066], [4.545, 0.382, 16.935], [9.876, 3.981, 22.098], [8.116, 1.219, 23.854], [4.75, 1.796, 18.51], [1.129, 6.469, 23.86], [1.122, 10.348, 22.383], [9.213, 0.776, 17.728], [2.878, 6.512, 21.904], [2.872, 9.237, 22.102], [9.873, 6.508, 21.907], [8.125, 6.468, 23.862], [9.906, 5.4, 17.972], [6.317, 0.748, 19.729], [6.371, 1.259, 21.898], [4.624, 8.906, 23.91], [6.374, 7.76, 23.489], [3.61, 9.116, 17.302], [8.108, 7.64, 19.446], [9.873, 7.764, 23.486], [4.501, 0.054, 20.291], [7.992, 10.385, 20.34], [6.371, 2.511, 23.482], [8.125, 5.098, 22.389], [4.623, 6.466, 23.866], [7.639, 0.566, 14.328], [6.387, 10.232, 18.034], [5.842, 9.614, 15.756], [1.487, 6.371, 13.663], [0.668, 1.769, 16.623], [3.278, 4.07, 11.423], [7.498, 6.489, 12.605], [10.462, 8.494, 16.205], [10.051, 0.114, 15.446], [2.454, 0.938, 17.636], [6.328, 1.772, 16.481], [9.856, 10.109, 19.421], [7.776, 4.116, 17.283], [6.314, 7.169, 11.026], [2.964, 5.571, 14.881], [4.418, 4.059, 16.502], [2.752, 5.832, 17.605], [9.605, 3.172, 15.21], [9.584, 1.423, 13.83], [5.709, 10.228, 13.745], [1.74, 3.817, 16.61], [1.294, 8.589, 14.408]]}, "structure_after_r2SCAN": {"cell_angstrom": [10.5, 10.5, 29.0], "elements": "O Si O Si O O O O O O Si O Si O O O O Si O Si O O O Si O O Si O O O O Si Si Si O O Si O Si O O O O O O O Si Si Si O Si O Si Si O Si O O O O Si O Si Si O O O O O O Si O O Hf O O O O O O O Hf O O Hf O O Hf Hf Hf Hf O O O O O Hf O O O O O Hf O Hf Hf Hf O Hf O Hf Hf O O O Hf O Hf Hf O O O O Hf O O O O O O Hf O O Hf O O Hf O O Hf Hf O O O O Ho Ho Ho Ho Ho O O O Ho O O O O O O Ho Ho O O", "tags": "10001100010110110101101110011001111100011100111000100111100001000000010011211212221112221112221121211221212112211211211221221222211222112112221111111111111111111111", "positions_angstrom": [[1.254, 1.788, 14.329], [8.499, 0.38, 6.307], [6.005, 5.307, 7.899], [9.253, 5.872, 6.842], [6.686, 9.968, 11.63], [7.108, 3.685, 9.656], [2.183, 1.842, 8.087], [8.112, 10.235, 7.75], [0.698, 2.908, 6.167], [6.182, 9.063, 9.262], [9.8, 2.844, 7.014], [0.261, 5.715, 9.69], [0.996, 1.89, 9.176], [5.594, 0.103, 7.28], [2.623, 10.559, 12.928], [8.91, 0.042, 10.454], [1.512, 9.627, 7.756], [5.909, 8.683, 10.807], [10.091, 1.973, 8.35], [9.722, 7.008, 9.661], [4.485, 3.986, 9.75], [7.318, 10.379, 5.295], [6.678, 1.057, 9.559], [2.803, 4.833, 16.152], [4.42, 8.932, 11.471], [7.854, 5.862, 6.009], [1.434, 7.113, 5.992], [3.866, 1.001, 14.877], [2.854, 8.152, 9.671], [1.994, 0.681, 5.727], [9.397, 4.352, 7.38], [1.462, 9.466, 13.019], [10.381, 9.932, 10.598], [2.742, 1.503, 13.788], [0.08, 9.977, 12.258], [1.922, 8.211, 12.067], [5.011, 2.874, 6.092], [5.503, 6.865, 5.791], [4.252, 7.87, 5.799], [8.933, 6.856, 11.05], [3.474, 6.314, 11.672], [0.943, 0.557, 10.091], [9.069, 6.907, 8.105], [4.816, 9.271, 5.083], [10.457, 8.509, 9.836], [7.043, 4.473, 12.243], [7.724, 3.589, 11.136], [2.5, 8.381, 8.148], [2.096, 2.129, 6.483], [8.59, 2.023, 6.284], [3.252, 7.803, 11.189], [5.71, 4.23, 5.51], [5.738, 3.947, 8.775], [0.266, 4.474, 10.731], [9.346, 3.794, 11.042], [7.51, 0.668, 10.873], [3.385, 2.575, 12.787], [1.685, 7.072, 7.612], [0.053, 6.23, 5.874], [9.991, 10.393, 6.0], [1.025, 9.971, 6.226], [7.725, 2.001, 11.748], [6.66, 10.376, 8.462], [6.28, 5.552, 6.298], [3.852, 8.416, 7.266], [5.303, 1.534, 5.21], [3.381, 3.003, 6.058], [5.571, 2.79, 7.636], [1.128, 8.597, 5.397], [1.235, 3.245, 10.106], [5.718, 0.02, 5.657], [2.946, 6.941, 5.307], [2.423, 3.229, 19.432], [7.507, 0.328, 16.341], [6.096, 9.355, 21.951], [7.574, 6.071, 14.922], [0.98, 0.221, 20.058], [6.093, 4.108, 21.952], [1.08, 4.864, 12.061], [7.846, 3.782, 23.763], [7.845, 9.034, 23.764], [4.343, 5.222, 22.246], [6.24, 8.123, 13.66], [8.043, 5.292, 20.05], [8.513, 3.757, 18.834], [9.594, 9.356, 21.947], [0.852, 1.34, 23.71], [7.844, 10.471, 22.237], [1.27, 4.427, 18.543], [5.611, 3.469, 17.588], [9.0, 5.007, 15.844], [9.597, 1.382, 21.756], [4.346, 1.34, 23.71], [2.592, 4.109, 21.953], [5.518, 7.045, 17.129], [0.67, 5.527, 20.062], [4.346, 10.47, 22.238], [6.96, 2.628, 19.157], [0.842, 3.78, 23.771], [5.451, 5.019, 18.953], [-0.087, 8.262, 18.342], [6.095, 6.632, 21.761], [2.594, 7.886, 23.342], [4.564, 7.696, 19.65], [2.594, 2.633, 23.338], [6.563, 7.755, 15.591], [9.595, 2.636, 23.338], [10.273, 6.464, 15.113], [2.619, 1.268, 19.542], [0.84, 9.033, 23.765], [0.844, 5.221, 22.245], [6.249, 6.692, 19.64], [8.144, 8.725, 16.203], [2.597, 1.386, 21.75], [-0.187, 3.004, 18.422], [9.606, 6.775, 19.476], [4.34, 3.78, 23.766], [3.795, 7.476, 17.918], [4.331, 0.453, 16.83], [9.598, 4.105, 21.952], [7.837, 1.343, 23.708], [4.523, 1.906, 18.381], [0.851, 6.593, 23.714], [0.843, 10.472, 22.237], [9.03, 0.794, 17.62], [2.599, 6.636, 21.758], [2.593, 9.36, 21.956], [9.594, 6.632, 21.761], [7.846, 6.592, 23.716], [9.674, 5.498, 17.826], [6.058, 0.87, 19.612], [6.093, 1.383, 21.752], [4.346, 9.03, 23.764], [6.095, 7.884, 23.342], [3.418, 9.159, 17.122], [7.897, 7.788, 19.342], [9.595, 7.888, 23.34], [4.232, 0.157, 20.143], [7.734, 10.519, 20.204], [6.092, 2.635, 23.336], [7.846, 5.222, 22.243], [4.345, 6.589, 23.72], [7.472, 0.612, 14.244], [6.154, 10.323, 17.926], [5.662, 9.665, 15.651], [1.32, 6.466, 13.597], [0.477, 1.808, 16.54], [3.261, 4.176, 11.418], [7.416, 6.525, 12.576], [10.274, 8.576, 16.11], [9.899, 0.164, 15.349], [2.26, 0.983, 17.496], [6.15, 1.848, 16.372], [9.577, 10.116, 19.312], [7.568, 4.197, 17.141], [6.237, 7.175, 10.989], [2.773, 5.654, 14.784], [4.202, 4.09, 16.347], [2.555, 5.87, 17.481], [9.417, 3.215, 15.111], [9.418, 1.476, 13.782], [5.564, 10.271, 13.662], [1.514, 3.875, 16.466], [1.188, 8.667, 14.371]]}, "notes_on_the_results": {"known_limit": "Where our DFT code holds a lanthanide's 4f shell in the core, it uses pslibrary's PAW files with an added f projector. That projector was set by agreement with VASP, so a repeat in VASP isn't wholly independent. "}, "run_times": ["melt and quench of 2 cells with the learned potential PET-MAD, 64 runs (164 atoms): 2,412 to 5,199 s each on 4 vCPUs (AMD EPYC, Intel Xeon).", "r²SCAN relaxation in our DFT code, 128 runs (164 atoms): 117 to 1,041 s each on 16 vCPUs (AMD EPYC, Intel Xeon).", "HSE06 single point in our DFT code, 4 runs (164 atoms): 493 to 879 s each on 16 vCPUs (AMD EPYC, Intel Xeon)."]}